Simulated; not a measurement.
{"formula": "Ba5P2O2", "space_group": "Fmmm", "property": "spin–orbit splittings at the band edges", "method": {"name": "r²SCAN with spin–orbit coupling", "program": "dft", "known_error": "In our tests on 11 semiconductors with no atom heavier than tellurium, r²SCAN's split-off energies were typically 5% under the measured ones (in Carrier and Wei, arXiv:cond-mat/0403409), while its gaps are usually too narrow, and its spin splittings have had only one test against measurement (Sakano et al., arXiv:1205.3005)."}, "notes": ["The bands, and so the gap, were made self-consistent with spin–orbit coupling, with no atom moved.", "The crystal has an inversion, which with time reversal keeps every level twofold, so no band's spins are split.", "Coordinates of k are in the reciprocal axes of the conventional cell."], "caution": "The crystal's structure or ground state is in some doubt; see the notes after the results.", "structure": {"cell": {"a": 10.27, "b": 10.422, "c": 20.815}, "sites": [["Ba", "8f", 0.25, 0.25, 0.25], ["Ba", "8h", 0, 0.1746, 0], ["Ba", "8i", 0, 0, 0.2335], ["Ba", "16n", 0.2157, 0, 0.3905], ["P", "16m", 0, 0.2288, 0.3559], ["O", "8d", 0.25, 0, 0.25], ["O", "8g", 0.1763, 0, 0]], "relaxed_in": "r²SCAN+rVV10", "starting_structure": "a calculated one from the Alexandria database"}, "values": {"r²SCAN_gap_without_the_coupling_eV": 1.05, "r²SCAN_gap_with_the_coupling_eV": 1.05, "valence_top_at": "zone-boundary point k = (0, 0, 1)", "conduction_bottom_at": "Γ", "valence_spin_splitting_meV": 0, "valence_spin_splitting_coefficient_α_eV_Å": 0, "conduction_spin_splitting_meV": 0, "conduction_spin_splitting_coefficient_α_eV_Å": 0}, "ground_state": {"method": "r²SCAN+rVV10", "program": "dft", "energy_above_hull_meV_per_atom": 30, "magnetic_order": "none"}, "notes_on_the_results": {"notes": ["Without the coupling, neither edge is a threefold level that lies clear of the other bands, so no split-off energy is given.", "The remaining notes are on the crystal's structure and ground state.", "Another structure of this formula, one from Alexandria in space group Ima2, lies 10 meV per atom below the crystal.", "At its size, the gap in r²SCAN+rVV10 is typically 20 to 40% too narrow, by our tests, and can be under half the real one."]}, "run_times": {"this_property": ["r²SCAN single point, 2 runs (18 atoms): 14 s (32 k-points) and 22 s (75 k-points) on 4 vCPUs (AMD EPYC).", "r²SCAN single point with band energies, 2 runs (18 atoms, 32 k-points): 10 s (bands at 28 k-points) and 12 s (bands at 16 k-points) on 16 vCPUs (AMD EPYC).", "r²SCAN single point with band energies (18 atoms, 32 k-points, bands at 10 k-points): 21 s on 4 vCPUs (AMD EPYC).", "r²SCAN+SOC single point with band energies (18 atoms, 32 k-points, with a search for the band edges over many further k-points): 34 s on 16 vCPUs (AMD EPYC).", "Together these used 19 vCPU-minutes."]}}